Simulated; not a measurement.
{"formula": "LaCrTeO6", "space_group": "P-31c", "property": "magnetocrystalline anisotropy and orbital moments", "method": {"name": "r²SCAN with spin–orbit coupling, in the projected form, by second variation", "program": "dft", "known_error": "On insulators with first-row d³ or high-spin d⁵ ions in our tests, it missed the measured anisotropy by up to 0.35 meV per magnetic atom. On eight of those in the DFT code, second variation missed by up to 0.13 meV, which was half of that crystal's measured value, and gave the wrong sign for one with a tiny anisotropy. r²SCAN has no unique form for spins that can tilt. On 60 random magnets with small cells, in the DFT code but with older PAW data and coarser k-meshes, the spin–orbit part in its multicollinear form, which we trust less, differed from the projected form's by a median of 21%, and had the other sign for 6. In the projected form, second variation came within 10% of self-consistent runs for 56 of the 58 of those that had both."}, "notes": ["These values belong to the calculated collinear order, which may well not be the real one, and another order would have others.", "Spin–orbit coupling is added to the collinear state by second variation. In r²SCAN the spin moments within atomic spheres are Cr ±2.40 μB. This calculation leaves out the U, so its moments and gap differ from the ground state's. Without spin–orbit coupling, and on a rough k-mesh, the gap is about 2.8 eV.", "The anisotropy is for 0 K, and includes the dipolar energy. We haven't tested the orbital moments against measurements.", "The remaining notes are on the crystal's structure and ground state.", "In our tests on oxides, the gap in r²SCAN with a U missed measured ones by 0.5 eV on average, and was about as often too wide as too narrow.", "r²SCAN+U can choose the wrong magnetic order, or give one to a crystal that really has none."], "structure": {"cell": {"a": 5.173, "c": 10.421}, "sites": [["La", "2b", 0, 0, 0], ["Cr", "2c", "1/3", "2/3", 0.25], ["Te", "2d", "2/3", "1/3", 0.25], ["O", "12i", 0.0089, 0.3757, 0.6462]], "relaxed_in": "r²SCAN+U (U = 1 eV on Cr)", "starting_structure": "a calculated one from the Materials Project"}, "values": {"anisotropy_constant_MJ_per_m3": 0.055, "anisotropy_energy_meV_per_magnetic_atom": 0.042, "easy_axis": "[−0.12 −0.16 1]", "hard_axis": "[0.51 1 0.03]", "direction_is_clear_of_the_known_error": false, "orbital_moments_μB": {"spins along [−0.12 −0.16 1]": {"Cr": -0.025}, "spins along [1 −0.01 0.01]": {"Cr": -0.025}}}, "ground_state": {"method": "r²SCAN+U", "program": "dft", "energy_above_hull_meV_per_atom": 0, "magnetic_order": "antiferromagnetic"}, "notes_on_the_results": {"notes": ["In the calculated order, spins are opposed in 2/3 of the Cr–Cr pairs at 5.17 Å and in half at 6.01 Å. The real crystal's pattern can be another.", "The easiest direction comes out as [−0.12 −0.16 1]. Spins along [1 −0.01 0.01] cost 0.042 meV per magnetic atom more, and along [0.51 1 0.03], the hardest, 0.056. The barrier between the first two is K = 0.055 MJ/m³. K is less than semilocal functionals usually miss by in an insulator, so which direction is easier isn't settled. The order has less symmetry than the crystal, and this is for the domain whose spins are reversed by the shortest step along [110] and kept by that along a.", "In meV per magnetic atom, the energy along [1 −0.01 0.01] less that along [−0.12 −0.16 1] is made of +0.046 from spin–orbit coupling in second variation and −0.004 from the dipolar fields between the atoms (without a sample's shape). Half the change in each element's spin–orbit energy is La −0.005, Cr +0.038, Te +0.012, O +0.002. That splits what two elements cause together equally between them, and would add up to the first part if second order were exact.", "Orbital moments are means over a site's atoms, projected on orthogonalised (Löwdin) atomic orbitals, in second variation, and positive where parallel to the atom's spin.", "The dipolar part is summed over the spin density of the run without spin–orbit coupling. It leaves out each atom's field on itself, taking an atom to be all the points that lie nearest to it. With touching spheres as the atoms, it would be −0.001 meV per magnetic atom, in place of −0.004.", "In its projected form, r²SCAN sees the spin density only along the direction that is being tested, so a tilt of the spins away from that direction has no exchange field.", "The finest k-mesh has 240 points, with a smearing of 0.05 eV. The directions are compared by their free energies at that smearing. The PAW data and the cutoff, of 594 eV, are the defaults of the DFT code."]}, "run_times": {"this_property": ["r²SCAN single point (36 atoms, 30 k-points, spin-polarised): 28 s on 8 vCPUs (Intel Xeon).", "NumPy and SciPy, dipolar sum over the spin density: 17 s on 8 vCPUs (Intel Xeon).", "r²SCAN single point with force-theorem magnetic anisotropy, continued from the converged state, 2 runs (36 atoms, 30 k-points, spin-polarised): 1.9 min and 8.0 min (240-point k-mesh for the non-self-consistent bands) on 8 vCPUs (Intel Xeon).", "Together these used 86 vCPU-minutes."]}}